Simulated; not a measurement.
{"formula": "TaPdGe", "space_group": "Pnma", "property": "optical response and colour of a metal", "method": {"name": "r²SCAN", "program": "dft", "known_error": "In our tests on 21 metals, its reflectance near 633 nm missed the measured one by 4 percentage points in the median, but by 19 to 28 in copper, TiN and AuAl₂, and in an earlier test by 38 in VN."}, "notes": ["The spectrum is that of independent particles, without local fields or spin–orbit coupling. The free electrons' damping isn't calculated, but taken as 0.1 eV. The transitions between bands are smeared by 0.1 eV, and their lifetimes, which would smooth peaks and dips, are left out.", "A reflectance is a flat surface's at normal incidence, and the colour is that of its mirror reflection in daylight. They and ε are means over polarisations. The film is free-standing and has that mean ε, and the sunlight is AM1.5G. The sphere is far smaller than the wavelength, and a value for a range is a mean over photon energy.", "The lowest plasmon is taken as the first energy at which ε₁ rises through zero with an ε₂ under 2, or under 5 if that zero is sharp. The strongest peak of energy loss can lie far higher. Over 8 eV ε₁ often grazes zero, so the plasmon can be many eV wide, and another zero could have counted. Its energy hasn't been tested against measurement."], "values": {"unscreened_plasma_energy_of_free_electrons_eV": 3.03, "least_unscreened_plasma_energy_over_polarisations_eV": 2.67, "polarisation_of_plasmon_and_onset": "along a", "lowest_plasmon_eV": 19.95, "interband_onset_eV": null, "reflectance_percent": {"450 nm": 49, "550 nm": 48, "633 nm": 51, "650 nm": 50}, "permittivity_at_633_nm": {"ε1": 6.3, "ε2": 21}, "interband_ε2": {"0.5 eV": 50, "0.75 eV": 32, "1 eV": 23, "1.25 eV": 21, "1.5 eV": 25, "2 eV": 20, "3 eV": 14, "5 eV": 11}, "colour_CIELAB": {"L*": 75, "a*": 1, "b*": 1, "C*": 1}, "sunlight_absorbed_by_an_opaque_piece_percent": 48, "daylight_through_a_10_nm_film_percent": 23, "width_of_hyperbolic_range_eV": 0.0, "absorption_of_a_small_sphere_in_water_um2_per_um3": {"400 to 700 nm": 13, "700 to 1350 nm": 5.0}, "mean_interband_ε2_from_800_to_2500_nm": 28}, "structure": {"cell": {"a": 6.568, "b": 3.749, "c": 7.679}, "sites": [["Ta", "4c", 0.0278, 0.25, 0.1533], ["Pd", "4c", 0.1486, 0.25, 0.5648], ["Ge", "4c", 0.2717, 0.25, 0.8639]], "relaxed_in": "r²SCAN", "starting_structure": "a calculated one from the Alexandria database"}, "ground_state": {"method": "r²SCAN", "program": "dft", "energy_above_hull_meV_per_atom": 66, "magnetic_order": "none"}, "notes_on_the_results": {"notes": ["The free electrons' plasma energy is 3.03 eV (3.3 along a, 2.7 along b and 3.1 along c). The plasmon is given for light polarised along a, where the crystal conducts best. That polarisation's ε₁ first rises through zero at 0.88 eV, but with an ε₂ of 28 that is too damped to count as a plasmon. The lowest zero that is sharp, or has little loss, is the plasmon at 19.95 eV.", "For light polarised along a, the ε₂ of the transitions between bands is already over 1 at 0.3 eV, the lowest energy that is looked at, so no onset is given. A clear window, in which it stays under 1 just above the plasmon, is looked for only where the plasmon lies under 5 eV.", "The absorption of a small sphere of it in water has no strong, clear peak between 0.5 and 5 eV, but rises to 41 μm² per μm³ by 5 eV. The sphere's plasmon needs ε₁ near −3.5 and a small ε₂.", "From 3.57 eV to 4.37 eV, ε₁ is negative for one polarisation and positive for another, and that is the widest of several such stretches. But to count as hyperbolic it has to be larger in size than ε₂ in both, and no such range is 0.05 eV wide. Within that stretch it comes nearest at 3.80 eV, where ε is 3.8 + 13i along a, 3.2 + 13i along b and −1.1 + 13i along c."]}, "run_times": {"this_property": ["r²SCAN single point with independent-particle optics (12 atoms, 320 k-points, 160-point k-mesh for the optics, 190 bands, k·p interpolation between the k-points): 1.7 min on 4 vCPUs (AMD EPYC)."]}}